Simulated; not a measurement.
{"formula": "La2ZnAl", "space_group": "Pmm2", "property": "plasma frequency and Fermi velocity", "method": {"name": "r²SCAN", "program": "The DFT code and BoltzTraP2 26.3.1", "known_error": "In our tests on 28 metals, its plasma frequencies missed the measured ones by 13% in the median and were mostly too high, most of all in the magnets Fe and FeSn, at 1.7 and 2.6 times the measured."}, "notes": ["BoltzTraP2 interpolated the bands from 325 irreducible k-points. The sums over the Fermi surface are at 300 K, without spin–orbit coupling. The plasma frequency is Drude's, unscreened. All electrons are taken to have one mean free path λ, which isn't calculated. Correlations that make electrons heavier are left out."], "caution": "The crystal's structure or ground state is in some doubt; see the notes after the results.", "structure": {"cell": {"a": 3.815, "b": 5.008, "c": 5.471}, "sites": [["La", "1a", 0, 0, 0], ["La", "1b", 0, 0.5, 0.3863], ["Zn", "1c", 0.5, 0, 0.535], ["Al", "1d", 0.5, 0.5, 0.8613]], "relaxed_in": "r²SCAN", "starting_structure": "a calculated one from the Alexandria database"}, "values": {"plasma_frequency_eV": 2.71, "rms_fermi_velocity_1e5_m_per_s": 3.05, "resistivity_times_mean_free_path_1e-16_ohm_m2": 22.4, "lowest_plasma_frequency_eV": 2.07, "highest_plasma_frequency_eV": 3.56, "resistivity_times_mean_free_path_along_best_axis_1e-16_ohm_m2": 14.6, "resistivity_times_mean_free_path_along_worst_axis_1e-16_ohm_m2": 33.1}, "ground_state": {"method": "r²SCAN", "program": "dft", "energy_above_hull_meV_per_atom": 37, "magnetic_order": "none"}, "notes_on_the_results": {"notes": ["The plasma frequency is 3.56 eV along a, 2.27 along c and 2.07 along b, with a root mean square of 2.71. On their own k-mesh, these sums have 0.79 states per eV and atom at the Fermi level.", "The resistivity times λ is 14.6 × 10⁻¹⁶ Ω m² along a, 28.4 along c and 33.1 along b, with a harmonic mean of 22.4.", "The remaining notes are on the crystal's structure and ground state.", "The crystal's relaxation moved far from the starting structure."]}, "run_times": {"this_property": ["r²SCAN single point with band energies, 3 runs (4 atoms, 420 k-points): from 22 s (bands at 132 k-points) to 39 s (bands at 320 k-points) on 4 vCPUs (Intel Xeon), summing to 89 s.", "BoltzTraP2, band interpolation and Boltzmann transport, 2 runs (4 atoms, 4 bands): 4 s (132 irreducible k-points) and 4 s (325 irreducible k-points) on 4 vCPUs (Intel Xeon).", "Together these used 6.5 vCPU-minutes."]}}